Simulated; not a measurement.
{"formula": "CoPdP", "space_group": "P4/nmm", "property": "Seebeck coefficient against doping and temperature", "of": {"carriers": "holes"}, "method": {"name": "Boltzmann equation at a constant relaxation time, on r²SCAN's bands with spin–orbit coupling", "program": "The DFT code and BoltzTraP2 26.3.1", "known_error": "In our tests on six undoped semimetals at 300 K, it had the wrong sign in four, and missed the measured coefficients by 9 to 177 μV/K. In later tests with the DFT code on ScAs and WSi₂, whose bands overlap by over 1 eV, it had the right signs, and missed their small coefficients by up to 7 μV/K. Our only test on a doped crystal whose bands overlap by over 0.1 eV in r²SCAN was Cu₃SbSe₄, which is really a semiconductor, and there it missed measured coefficients by up to 340 μV/K."}, "notes": ["Each mass is that of one parabolic band with as many holes and the same conductivity or Seebeck coefficient. Those are of the holes alone, and count the undoped crystal's own among them.", "The values without an axis are for grains of all orientations side by side.", "While one sign of carrier conducts, the coefficient depends on how the relaxation time changes with energy, and not on its length. The second set of values has scattering in proportion to the density of states, which in doped crystals missed measurements by more, nearly always falling short, and sometimes had the wrong sign. Among undoped semimetals it had the measured sign in CoSi, NbP, NbAs, TaAs and ScAs, but on r²SCAN's bands not in Fe₂VAl.", "Doping only moves the Fermi level in the static crystal's bands, which is crude at 10²¹ per cm³. Phonon drag and polarons are left out, and whether the crystal can be so doped or so heated isn't calculated."], "caution": "Some of these results are doubtful; see the notes after them.", "values": {"net_doping_per_cm3": [1e+18, 1e+19, 1e+20, 1e+21], "seebeck_coefficient_microvolt_per_K": {"300 K": [-29, -29, -29, -12], "600 K": [-37, -37, -36, -9], "900 K": [-32, -32, -30, -6]}, "seebeck_coefficient_with_scattering_by_density_of_states_microvolt_per_K": {"300 K": [24, 24, 25, 31], "600 K": [35, 35, 36, 32], "900 K": [29, 29, 30, 26]}, "seebeck_coefficient_by_axis_microvolt_per_K": {"a": {"300 K": [-41, -41, -40, -17], "600 K": [-55, -55, -53, -19], "900 K": [-51, -51, -49, -20]}, "c": {"300 K": [-9, -9, -9, -4], "600 K": [-4, -4, -4, 6], "900 K": [7, 7, 8, 18]}}, "conductivity_over_relaxation_time_1e18_per_ohm_m_s": {"300 K": [120, 120, 120, 96], "600 K": [120, 120, 120, 110], "900 K": [130, 130, 130, 130]}, "conductivity_over_relaxation_time_by_axis_1e18_per_ohm_m_s": {"a": {"300 K": [110, 110, 110, 84], "600 K": [120, 120, 120, 100], "900 K": [130, 130, 130, 120]}, "c": {"300 K": [130, 130, 130, 120], "600 K": [130, 130, 130, 130], "900 K": [130, 130, 130, 140]}}, "undoped_seebeck_coefficient_microvolt_per_K": {"300 K": -29, "600 K": -37, "900 K": -32}, "undoped_seebeck_coefficient_with_scattering_by_density_of_states_microvolt_per_K": {"300 K": 24, "600 K": 35, "900 K": 29}, "undoped_seebeck_coefficient_by_axis_microvolt_per_K": {"a": {"300 K": -41, "600 K": -55, "900 K": -51}, "c": {"300 K": -9, "600 K": -4, "900 K": 7}}, "undoped_conductivity_over_relaxation_time_1e18_per_ohm_m_s": {"300 K": 120, "600 K": 120, "900 K": 130}, "undoped_conductivity_over_relaxation_time_by_axis_1e18_per_ohm_m_s": {"a": {"300 K": 110, "600 K": 120, "900 K": 130}, "c": {"300 K": 130, "600 K": 130, "900 K": 130}}, "undoped_carriers_of_each_sign_per_cm3": {"300 K": 9.9e+20, "600 K": 1.1e+21, "900 K": 1.4e+21}, "fermi_level_below_the_valence_band_top_eV": {"300 K": [0.5, 0.5, 0.5, 0.57], "600 K": [0.52, 0.52, 0.52, 0.58], "900 K": [0.54, 0.54, 0.54, 0.6]}, "conductivity_mass_in_electron_masses": {"300 K": [0.4, 0.4, 0.41, 0.45], "600 K": [0.43, 0.43, 0.43, 0.47], "900 K": [0.47, 0.47, 0.47, 0.51]}, "seebeck_mass_in_electron_masses": {"300 K": [0.55, 0.55, 0.56, 0.71], "600 K": [0.72, 0.73, 0.74, 0.92], "900 K": [0.89, 0.9, 0.91, 1.0]}, "overlap_of_these_bands_eV": 0.61}, "structure": {"origin_choice": 2, "cell": {"a": 3.584, "c": 5.801}, "sites": [["Co", "2a", 0.75, 0.25, 0], ["Pd", "2c", 0.25, 0.25, 0.3808], ["P", "2c", 0.25, 0.25, 0.7806]], "relaxed_in": "r²SCAN", "starting_structure": "a calculated one from the Materials Project"}, "ground_state": {"method": "r²SCAN", "program": "dft", "energy_above_hull_meV_per_atom": 0, "magnetic_order": "none"}, "notes_on_the_results": {"notes": ["The undoped crystal's own electrons and holes change the coefficient by 10 μV/K or more up to 10²¹ per cm³ at 300 K, up to 10²¹ at 600 K and up to 10²¹ at 900 K, and the second set's often at heavier doping and lower temperature too. Those values, of which some even have their sign reversed, hang on the overlap, and on giving electrons and holes the same relaxation time. r²SCAN can close a real gap. HSE06 gives these bands no gap.", "The bands have an overlap of 0.61 eV, against an overlap of 0.72 eV without spin–orbit coupling. A narrow gap or an overlap can change much with the method, and these results with it.", "Within 0.3 eV of their top, the valence bands have maxima at Z (one valley) and at a point near k = (0.17, 0.17, 0.5) (4 valleys, 0.11 eV lower). Here k is in the reciprocal axes of the conventional cell. Valleys with a barrier of under 15 meV between them count as one.", "BoltzTraP2 interpolated the bands from 822 k-points that symmetry leaves distinct, and misses further points in and around the overlap by about 3 meV.", "If the real crystal has a gap, even HSE06 may leave it too narrow or closed, since the structure was relaxed without one, which can move the bonds that set it.", "The undoped values hang on the overlap, and the coefficient above all on the assumption that electrons and holes have the same relaxation time. At 300, 600 and 900 K the two sets disagree even in its sign, so the bands alone don't settle it.", "No doping that was calculated gives the coefficient the carriers' own sign, so they have no power factor."]}, "run_times": {"this_property": ["r²SCAN+SOC single point with band energies, 4 runs (6 atoms, 640 k-points): from 11 s (bands at 65 k-points) to 26 s (bands at 286 k-points) on 16 vCPUs (AMD EPYC), summing to 74 s.", "BoltzTraP2, band interpolation and Boltzmann transport (6 atoms, 9 bands, 822 irreducible k-points): 45 s on 4 vCPUs (AMD EPYC).", "BoltzTraP2, band interpolation and search for valleys (6 atoms, 9 bands, 822 irreducible k-points): 32 s on 4 vCPUs (Intel Xeon).", "Together these used 25 vCPU-minutes."]}}